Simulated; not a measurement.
{"formula": "FeGa2SeS3", "space_group": "P1", "property": "band gap", "method": {"name": "HSE06, without phonons or spin–orbit coupling", "program": "dft", "known_error": "In our tests on 44 magnetic insulators of 3d metals, HSE06 missed the measured gap, mostly an edge of absorption, by 0.7 eV on average, and was usually too wide."}, "notes": ["Whether the gap is direct is judged in the zone of the magnetic cell, which is twice as large as the crystal's primitive cell and folds its bands.", "HSE06 can open a false gap in a magnetic chalcogenide, pnictide or intermetallic compound of V, Cr, Fe, Co or Ni that is really a metal, or make a real gap far too wide: in one of our tests three times the measured one.", "Excitations within a partly filled d shell can absorb light far below this gap.", "The remaining notes are on the crystal's structure and ground state.", "r²SCAN can choose the wrong magnetic order, or give one to a crystal that really has none."], "structure": {"cell": {"a": 5.407, "b": 5.491, "c": 6.4, "alpha": 114.37, "beta": 114.25, "gamma": 90.8}, "sites": [["Fe", "1a", 0, 0, 0], ["Ga", "1a", 0.2315, 0.745, 0.4884], ["Ga", "1a", 0.485, 0.5052, 0.9918], ["Se", "1a", 0.6152, 0.1326, 0.7213], ["S", "1a", 0.112, 0.62, 0.7393], ["S", "1a", 0.3656, 0.3847, 0.2469], ["S", "1a", 0.8616, 0.8703, 0.2457]], "relaxed_in": "r²SCAN", "starting_structure": "a calculated one from the Open Quantum Materials Database"}, "values": {"band_gap_eV": 2.79, "gap_type": "indirect", "least_direct_gap_eV": 3.02}, "ground_state": {"method": "r²SCAN", "program": "dft", "energy_above_hull_meV_per_atom": 15, "band_gap_eV": 0.62, "magnetic_order": "antiferromagnetic"}, "run_times": {"this_property": ["HSE06 single point with band energies (14 atoms, 24 k-points, bands at 5 k-points, spin-polarised): 75 s on 16 vCPUs (AMD EPYC)."]}}